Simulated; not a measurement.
{"formula": "B2CS", "space_group": "I-42d", "property": "surface energy and band edges", "of": {"face": "(1 1 0)", "termination": "B, with CS at 0.19 Å beneath it as cut"}, "method": {"name": "r²SCAN on a slab, with HSE06 for the band edges that are marked so", "program": "dft", "known_error": "In our tests on ten faces, ionisation energies were on average 0.4 eV off in HSE06 and 0.8 in r²SCAN, and up to 1.1 and 1.7 too low (MgO), and seven faces' affinities 0.3 and 0.4 eV off on average, and up to 0.9 and 1.2; the surface energy is untested."}, "notes": ["The band edges are the crystal's own, and leave out the face's states in the gap.", "The cut breaks 8.3 B–C (1.65 Å) and 8.3 B–S (1.96 Å) bonds per nm², for the two new faces together.", "The slab is bare and stoichiometric. A learned potential (PET-OMat) chose its cut and starting positions, from which r²SCAN relaxed it, with its middle held. A reconstruction may have been missed.", "The remaining notes are on the crystal's structure and ground state.", "The gap in r²SCAN is typically 20 to 30% too narrow, by our tests."], "values": {"surface_energy_J_per_m2": 1.69, "ionisation_energy_eV": 5.33, "electron_affinity_eV": 3.71, "ionisation_energy_hse06_eV": 5.71, "electron_affinity_hse06_eV": 3.5, "gap_at_face_eV": 1.18, "empty_surface_states_below_conduction_bottom_eV": 0.44, "tensile_surface_stress_averaged_over_directions_N_per_m": 0.2, "outer_atoms_move_out_from_slab_middle_A": {"B": -0.38}}, "structure": {"cell": {"a": 4.149, "c": 8.201}, "sites": [["B", "8d", 0.1853, 0.25, 0.125], ["C", "4a", 0, 0, 0], ["S", "4b", 0, 0, 0.5]], "relaxed_in": "r²SCAN", "starting_structure": "a calculated one from the Alexandria database", "slab": {"atoms": 48, "thickness_A": 17.6, "surface_cell": {"a": 5.04, "b": 5.04, "gamma": 108.8}}}, "ground_state": {"method": "r²SCAN", "program": "dft", "energy_above_hull_meV_per_atom": 75, "magnetic_order": "none"}, "run_times": {"this_property": ["The learned potential PET-OMat, first guess at the structure, which DFT may not use (8 atoms): 8 s on 4 vCPUs (Intel Xeon).", "The learned potential PET-OMat, screening and relaxations of candidate slabs, 4 runs (at most 128 atoms): from 55 s (1 face) to 12 min (13 faces) on 16 vCPUs (AMD EPYC), summing to 18 min.", "r²SCAN relaxation in a fixed cell, 2 runs (cell with vacuum): 44 s (32 atoms, 16 k-points, 6 steps) and 1.9 min (56 atoms, 8 k-points, 8 steps) on 4 vCPUs (Intel Xeon).", "r²SCAN relaxation in a fixed cell, 6 runs (cell with vacuum): from 21 s (48 atoms, 16 k-points, 4 steps) to 92 s (80 atoms, 40 k-points, 10 steps) on 16 vCPUs, summing to 5.5 min.", "r²SCAN single point, 12 runs: from 3 s (8 atoms, 144 k-points) to 3.4 min (56 atoms, 70 k-points, cell with vacuum) on 4 vCPUs, summing to 10 min.", "r²SCAN single point, 15 runs: from 8 s (48 atoms, 12 k-points, cell with vacuum) to 3.4 min (88 atoms, 70 k-points, cell with vacuum) on 16 vCPUs, summing to 15 min.", "r²SCAN single point with band energies, 2 runs (cell with vacuum): 32 s (48 atoms, 16 k-points, bands at 38 k-points) and 1.9 min (88 atoms, 70 k-points, bands at 21 k-points) on 16 vCPUs (AMD EPYC).", "r²SCAN single point with band energies, 2 runs (8 atoms, bands at 1 k-point): 3 s (147 k-points) and 3 s (5×5×5 k-mesh) on 4 vCPUs (Intel Xeon).", "HSE06 single point with band energies (8 atoms, 147 k-points, bands at 1 k-point): 6 s on 16 vCPUs (AMD EPYC).", "HSE06 single point, 3 runs (cell with vacuum): from 26 s (32 atoms, 9 k-points) to 60 s (56 atoms, 10 k-points) on 16 vCPUs, summing to 2.3 min.", "Together these used 13 vCPU-hours.", "These runs were for 6 cuts of its faces together."]}}